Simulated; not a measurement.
{"formula": "ScRu2SiC", "space_group": "Cmcm", "property": "orbital make-up of the electronic states", "method": {"name": "r²SCAN, with Löwdin's projections of the states", "program": "our DFT code", "known_error": "In our tests on 61 crystals, our DFT code and VASP agreed within 0.05 eV on a centre and 1 point on a share nine times in ten, but another choice of orbitals often changes a share by 10 to 60% of itself, and typically moves a centre by 0.1 eV, or by 0.3 for an early metal's d and 0.7 for a metal's p."}, "notes": ["Our DFT code projects the states on free atoms' orbitals, made orthogonal by Löwdin's method, and our own script averages over energy, so counts and shares are approximate.", "A shell's centre is the mean energy of the middle 80% of its filled states, over all its element's atoms, and its marks are the means around their 10% and 90% points. Its count includes its share of the bonds, so a formally empty shell has one too.", "Energies are from the Fermi level, and states are counted down to −12 eV, or −17 for Sc 3d, Si 3p and C 2p. A shell may have gaps between its marks, so its centre is a mean and needn't be a level. Weight in a distant band can pull a mark far out, and the centre too.", "Densities of states are of both spins, and are converged to about 5%, except beside narrow peaks and in dips. Those at the Fermi level are averaged over about 0.1 eV, so beside a steep edge they take in its tail.", "The rest of the states lies in shells that aren't named, such as most elements' outer s, or in no orbital, as between the atoms. Most metals' empty p shells aren't projected on, so their neighbours' counts and shares take in part of that weight.", "The d shell of Sc is wide enough to take in part of the neighbours' states, so its weight in the filled states and at the Fermi level can be too high."], "caution": "The crystal's structure or ground state is in some doubt; see the notes after the results.", "values": {"filled_shells": {"Sc 3d": {"electrons_per_atom": 1.7, "centre_eV": -2.5, "lower_mark_eV": null, "upper_mark_eV": -0.3}, "Ru 4d": {"electrons_per_atom": 7.3, "centre_eV": -3.19, "lower_mark_eV": -6.1, "upper_mark_eV": -0.7}, "Si 3p": {"electrons_per_atom": 2.8, "centre_eV": -3.95, "lower_mark_eV": -5.8, "upper_mark_eV": -1.2}, "C 2p": {"electrons_per_atom": 3.1, "centre_eV": -4.56, "lower_mark_eV": -5.9, "upper_mark_eV": -1.8}}, "states_at_the_fermi_level_per_eV_per_atom": 0.5, "mean_states_per_eV_per_atom_in_ranges_from_the_fermi_level": {"−1.5 to 0 eV": 0.66, "−0.3 to 0 eV": 0.49, "0 to 0.3 eV": 0.49, "0 to 1.5 eV": 0.47}, "shares_at_the_fermi_level_percent": {"Ru 4d": 57, "Sc 3d": 21, "Si 3p": 8, "C 2p": 6, "the rest": 9}, "states_at_the_fermi_level_per_eV_per_atom_of_its_element": {"Sc 3d": 0.53, "Ru 4d": 0.71, "Si 3p": 0.19, "C 2p": 0.16}}, "structure": {"cell": {"a": 3.616, "b": 11.155, "c": 6.994}, "sites": [["Sc", "4c", 0, 0.4579, 0.25], ["Ru", "8f", 0, 0.1615, 0.0532], ["Si", "4c", 0, 0.7344, 0.25], ["C", "4a", 0, 0, 0]], "relaxed_in": "r²SCAN", "starting_structure": "a calculated one from the Alexandria database"}, "ground_state": {"method": "r²SCAN", "program": "our DFT code", "energy_above_hull_meV_per_atom": 49, "magnetic_order": "none"}, "notes_on_the_results": {"notes": ["Part of Sc 3d lies far down, among the s bands, which pull its lower mark down to −7.4 eV, so that isn't given as a value.", "Within 1.5 eV of the Fermi level the density of states, per eV and atom and averaged over about 0.1 eV, is highest (0.93) at −0.55 eV. Within 1.5 eV of the Fermi level it is lowest (0.30) at +0.75 eV.", "The remaining notes are on the crystal's structure and ground state.", "Started from a learned potential's guess instead, DFT relaxes the crystal into another form, with space group Cmcm and 13.52 Å³ per atom, which is 17 meV per atom lower, and which the energy above the hull doesn't count."]}, "run_times": {"this_property": ["Our DFT code, r²SCAN single point with density of states (10 atoms, 500 k-points, 3,610-point k-mesh for the density of states): 31 s on 16 vCPUs (AMD EPYC)."]}}